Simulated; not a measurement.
{"formula": "Nd2Ti2O5S2", "space_group": "I4/mmm", "property": "infrared spectrum", "method": {"name": "r²SCAN, from the harmonic vibrations at Γ and the Born charges", "program": "our DFT code", "known_error": "In our tests of r²SCAN on 200 measured infrared and Raman lines of 41 crystals, half of the frequencies were within 1.6% and nine in ten within 7%, soft ones worst, but no intensity was compared with a measurement; none of those tests used our PAW files with 4f in the core."}, "notes": ["By symmetry, the optical modes are 4A1g + B1g + 5Eg, seen in Raman spectra alone; 4A2u + 5Eu, seen in infrared spectra alone; and B2u, seen in neither.", "Only a few kinds of bond are examined in naming a mode's motion, so it may also stretch others.", "The lines are at their harmonic, transverse frequencies. Stability away from Γ wasn't calculated. Intensities are areas, averaged over directions and for a mole of the formula as it's written. A relative one has the largest as 100, and is null where symmetry forbids the line. Brackets give the direction of the field that is absorbed. Only the main shares of the kinetic energy are given.", "The remaining notes are on the crystal's structure and ground state.", "Nd is calculated as trivalent, with its 4f electrons held in the core, so their moment and levels are left out. Its PAW file is pslibrary's, regenerated with an added f projector that was set by agreement with VASP.", "The gap in r²SCAN is typically 20 to 30% too narrow, by our tests."], "caution": "Some of these results are doubtful; see the notes after them.", "structure": {"cell": {"a": 3.847, "c": 23.306}, "sites": [["Nd", "4e", 0, 0, 0.3349], ["Ti", "4e", 0, 0, 0.0769], ["O", "2a", 0, 0, 0], ["O", "8g", 0, 0.5, 0.0958], ["S", "4e", 0, 0, 0.2032]], "relaxed_in": "r²SCAN", "starting_structure": "a measured one from the Crystallography Open Database"}, "values": {"infrared_active_lines": 9, "strongest_line_cm-1": 201, "its_intensity_km_per_mol": 5701, "total_intensity_km_per_mol": 20357, "highest_polar_longitudinal_frequency_cm-1": 1027, "lines": [{"frequency_cm-1": 63, "symmetry": "Eg", "relative_intensity": null, "raman_active": true, "kinetic_energy": "Nd 65%"}, {"frequency_cm-1": 86, "symmetry": "Eu (⊥ c)", "relative_intensity": 76, "raman_active": false, "kinetic_energy": "Ti 74%", "motion": "stretches Ti–O"}, {"frequency_cm-1": 100, "symmetry": "Eg", "relative_intensity": null, "raman_active": true, "kinetic_energy": "Ti 84%", "motion": "stretches Ti–O"}, {"frequency_cm-1": 118, "symmetry": "A1g", "relative_intensity": null, "raman_active": true, "kinetic_energy": "Nd 87%"}, {"frequency_cm-1": 169, "symmetry": "A2u (∥ c)", "relative_intensity": 12, "raman_active": false, "kinetic_energy": "Ti 51%, S 40%"}, {"frequency_cm-1": 201, "symmetry": "Eu (⊥ c)", "relative_intensity": 100, "raman_active": false, "kinetic_energy": "O 84%"}, {"frequency_cm-1": 210, "symmetry": "A2u (∥ c)", "relative_intensity": 18, "raman_active": false, "kinetic_energy": "Nd 41%, S 36%, O 16%"}, {"frequency_cm-1": 217, "symmetry": "Eg", "relative_intensity": null, "raman_active": true, "kinetic_energy": "O 81%, Nd 17%"}, {"frequency_cm-1": 236, "symmetry": "Eu (⊥ c)", "relative_intensity": 10, "raman_active": false, "kinetic_energy": "O 89%"}, {"frequency_cm-1": 250, "symmetry": "Eu (⊥ c)", "relative_intensity": 12, "raman_active": false, "kinetic_energy": "S 82%, Nd 16%"}, {"frequency_cm-1": 273, "symmetry": "Eg", "relative_intensity": null, "raman_active": true, "kinetic_energy": "S 89%"}, {"frequency_cm-1": 273, "symmetry": "A1g", "relative_intensity": null, "raman_active": true, "kinetic_energy": "S 93%"}, {"frequency_cm-1": 295, "symmetry": "B2u", "relative_intensity": null, "raman_active": false, "kinetic_energy": "O 100%"}, {"frequency_cm-1": 307, "symmetry": "B1g", "relative_intensity": null, "raman_active": true, "kinetic_energy": "O 100%"}, {"frequency_cm-1": 356, "symmetry": "A1g", "relative_intensity": null, "raman_active": true, "kinetic_energy": "O 51%, Ti 44%"}, {"frequency_cm-1": 433, "symmetry": "A2u (∥ c)", "relative_intensity": 22, "raman_active": false, "kinetic_energy": "O 76%"}, {"frequency_cm-1": 480, "symmetry": "Eg", "relative_intensity": null, "raman_active": true, "kinetic_energy": "O 100%", "motion": "stretches Ti–O"}, {"frequency_cm-1": 481, "symmetry": "Eu (⊥ c)", "relative_intensity": 23, "raman_active": false, "kinetic_energy": "O 99%", "motion": "stretches Ti–O"}, {"frequency_cm-1": 575, "symmetry": "A1g", "relative_intensity": null, "raman_active": true, "kinetic_energy": "Ti 56%, O 43%"}, {"frequency_cm-1": 887, "symmetry": "A2u (∥ c)", "relative_intensity": 84, "raman_active": false, "kinetic_energy": "O 89%", "motion": "stretches Ti–O"}]}, "ground_state": {"method": "r²SCAN", "program": "our DFT code", "energy_above_hull_meV_per_atom": 0, "magnetic_order_without_4f_moments": "none"}, "notes_on_the_results": {"notes": ["The second strongest line, at 887 cm⁻¹, is 84% as strong as the strongest, so a small error could make them change places.", "The Born charges, as means over directions and each element's atoms, are 3.82 for Nd, 6.61 for Ti, −3.18 for O and −2.49 for S. A line's dipole needn't follow from the mean Born charges, since their principal values run from −8.27 to −0.81 for O."]}, "run_times": {"this_property": ["Our DFT code, r²SCAN DFPT Γ-point phonons, permittivity and Born charges with their ground state (11 atoms, 128 k-points, 512-point k-mesh for the field's response in a reduced basis, 1,536-point k-mesh for the sum of the electric susceptibility): 11 min on 16 vCPUs (AMD EPYC)."]}}